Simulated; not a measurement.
{"formula": "Ta2VIr", "space_group": "P4_2/mmc", "property": "electric field gradients and quadrupole couplings", "method": {"name": "r²SCAN", "program": "dft", "known_error": "These runs use's own PAW data, which differ from the ground state's."}, "notes": ["The gradients are for atoms at rest. Vzz is the tensor's principal value of largest size. A coupling is the size of eQVzz/h, for the isotope's tabulated quadrupole moment Q (Stone, IAEA, INDC(NDS)-0833, 2021).", "Spin–orbit coupling is left out, which can move the gradients at and beside Ta and Ir. In our tests it moved some heavy elements' by next to nothing, and Bi's in Bi₂Se₃ by over half."], "caution": "Some of these results are doubtful; see the notes after them.", "values": {"sites": {"Ta": {"Vzz_1e21_V_per_m2": 18.3, "asymmetry": 0.68, "isotope": "181Ta", "quadrupole_coupling_size_MHz": 1400, "highest_NQR_line_MHz": 285}, "V": {"Vzz_1e21_V_per_m2": -1.24, "asymmetry": 0.0, "isotope": "51V", "quadrupole_coupling_size_MHz": 1.56, "highest_NQR_line_MHz": 0.335}, "Ir": {"Vzz_1e21_V_per_m2": 8.13, "asymmetry": 0.31, "Vzz_axis": "at right angles to c", "isotope": "191Ir", "quadrupole_coupling_size_MHz": 160, "highest_NQR_line_MHz": 81.5}}}, "structure": {"cell": {"a": 5.068, "c": 4.967}, "sites": [["Ta", "4j", 0.2509, 0, 0], ["V", "2f", 0.5, 0.5, 0.25], ["Ir", "2c", 0, 0.5, 0]], "relaxed_in": "r²SCAN", "starting_structure": "a calculated one from the Open Quantum Materials Database"}, "ground_state": {"method": "r²SCAN", "program": "dft", "energy_above_hull_meV_per_atom": 78, "magnetic_order": "none"}, "notes_on_the_results": {"notes": ["By Löwdin's projections in the DFT code, Ir's d orbitals hold 7.82 electrons, and dxy + dx²−y² − (dxz + dyz)/2 − dz² is 0.00, with z along the axis of Vzz. These counts move charge from anions to cations, so they compare only between sites with like neighbours, and to about 0.03 electron. A positive imbalance makes Vzz more positive, but uneven p orbitals, which aren't counted, often outweigh it.", "The gradient at Ir is less sure than the known error says.", "At Ta and V, a coarser mesh of k-points may change the gradient by up to a quarter, or by 0.04 × 10²¹ V/m² where it is small."]}, "run_times": {"this_property": ["r²SCAN single point with electric field gradients (8 atoms, 3,168 k-points): 51 s on 4 vCPUs (Intel Xeon).", "r²SCAN single point with electric field gradients on a coarser k-mesh as a check (8 atoms, 1,458 k-points): 66 s on 4 vCPUs (Intel Xeon).", "r²SCAN single point (8 atoms, 686 k-points): 29 s on 4 vCPUs (Intel Xeon).", "Together these used 9.7 vCPU-minutes."]}}